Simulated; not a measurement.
{"formula": "K3B6O10Br", "space_group": "R3m", "property": "relaxed structure and formation energy", "method": {"name": "r²SCAN", "program": "dft", "known_error": "On oxides and halides in our tests, it missed measured formation enthalpies by 0.07 eV per atom and volumes by 1% on average. Its competing phases and elements may have used any of our builds. Put on one zero, their energies agreed within 0.13 meV per atom in nine of ten, but about one magnetic run in fifty ended in another state."}, "notes": ["A learned potential took the relaxation's first steps, and DFT finished it. No distortion of lower symmetry was looked for, except any that an order of spins or orbitals brings, so the crystal may be unstable against one.", "The hull is built from a list of measured and predicted phases of these elements, in the same method. Most of those were relaxed by a learned potential and then loosely by DFT, which in a few left the potential's cell as it was.", "A label such as B1 counts that element's sites, in the structure's order.", "Our list of phases has no other structure of this formula, so none was compared.", "The gap in r²SCAN is typically 20 to 30% too narrow, by our tests."], "values": {"formation_energy_eV_per_atom": -2.539, "energy_above_hull_meV_per_atom": 0, "cohesive_energy_eV_per_atom": 6.01, "band_gap_eV": 5.93, "gap_is_direct": true, "least_direct_gap_eV": 5.93, "density_g_per_cm3": 2.68, "volume_Å3_per_atom": 13.08, "magnetic_order": "none", "dimensions_of_bonding": 3, "is_polar": true, "nearest_neighbours_Å": {"B–O": 1.36, "K–O": 2.79, "K–Br": 3.31}, "neighbours": {"K": "6 O (2 at 2.79, 2 at 2.80 and 2 at 2.85 Å) and 2 Br at 3.31 and 3.32 Å", "B1": "3 O (2 at 1.36 and 1 at 1.37 Å)", "B2": "4 O (1 at 1.45, 2 at 1.46 and 1 at 1.53 Å)", "O1": "3 B at 1.53 Å", "O2 and O3": "2 B at 1.36 to 1.46 Å (125 to 130° apart) and 2 K at 2.79 to 2.85 Å", "Br": "6 K (3 at 3.31 and 3 at 3.32 Å)"}, "shortest_distances_of_other_pairs_Å": {"K–B": 3.14}, "lowest_mixture_of_other_formulas": [{"formula": "K5B19O31", "space_group": "C2/c", "share_of_atoms": 0.611, "formation_energy_eV_per_atom": -2.596, "structure_is_from": "the Materials Project"}, {"formula": "K2B4O7", "space_group": "P-1", "share_of_atoms": 0.289, "formation_energy_eV_per_atom": -2.569, "structure_is_from": "the Materials Project"}, {"formula": "KBr", "space_group": "Fm-3m", "share_of_atoms": 0.1, "formation_energy_eV_per_atom": -1.988, "structure_is_from": "the Materials Project"}], "energy_above_that_mixture_meV_per_atom": -12}, "measured": ["Measured at an unlisted temperature: a = 10.125 Å and c = 8.869 Å (Xia et al., Journal of Applied Crystallography, 2016; COD 2300613). The relaxed volume is 0.3% smaller. In the measured cell, the relaxed fractional coordinates put every atom within 0.02 Å of its measured place.", "The measured piezoelectric coefficient d₃₃ is 6.69 pC/N, along c, on a single crystal (Liu et al., Journal of Synthetic Crystals, 2023).", "Measured: volume 13.12 Å³/atom (296 K, diffraction).", "Measured: volume 13.08 Å³/atom (293 K, diffraction)."], "structure": {"cell": {"a": 10.114, "c": 8.859}, "sites": [["K", "9b", 0.1527, 0.8473, 0], ["B", "9b", 0.1501, 0.8499, 0.5538], ["B", "9b", 0.2461, 0.7539, 0.3359], ["O", "3a", 0, 0, 0.6624], ["O", "9b", 0.2222, 0.7778, 0.4928], ["O", "18c", 0.1002, 0.4328, 0.2572], ["Br", "3a", 0, 0, 0.2205]], "relaxed_in": "r²SCAN", "before_relaxation": {"source": "a measured one from the Crystallography Open Database", "space_group": "R3m", "cell": {"a": 10.125, "c": 8.869}, "sites": [["K", "9b", 0.1531, 0.8469, 0], ["B", "9b", 0.1499, 0.8501, 0.5553], ["B", "9b", 0.2463, 0.7537, 0.3378], ["O", "3a", 0, 0, 0.6652], ["O", "9b", 0.2218, 0.7782, 0.4939], ["O", "18c", 0.1006, 0.4331, 0.2584], ["Br", "3a", 0, 0, 0.2214]]}}, "notes_on_the_results": {"notes": ["Through its 3 O, B1 shares corners with 3 B (B–O–B 125 to 130°). Through its 4 O, B2 shares corners with 5 B (B–O–B 120 to 130°). That count leaves out K and Br.", "The formation energy is relative to bcc K, α-rhombohedral B, O₂ molecules and solid Br₂.", "The relaxed crystal is itself among the listed phases, one from the Materials Project, and the Materials Project or the COD lists a sample in its space group.", "No moments survive from a start with parallel spins.", "The band gap is direct, at Γ."]}, "run_times": {"relaxation_and_ground_state": ["r²SCAN single point, 2 runs (20 atoms): 13 s (160 k-points) and 19 s (54 k-points, spin-polarised) on 4 vCPUs (AMD EPYC).", "r²SCAN relaxation (20 atoms, 54 k-points, 5 steps): 6 s on 16 vCPUs (AMD EPYC).", "r²SCAN single point with band energies (20 atoms, 54 k-points, bands at 39 k-points): 10 s on 16 vCPUs (AMD EPYC).", "r²SCAN single point with band energies (20 atoms, 54 k-points, bands at 3 k-points): 14 s on 4 vCPUs (AMD EPYC).", "Together these used 7.3 vCPU-minutes."]}}